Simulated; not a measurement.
{"guest": "B", "face": "CoAl(110)", "about": "B in place of Co, from the face inwards. That bears on whether it gathers at the face of a growing film of CoAl, or is buried in it. The face was cut from the crystal with a = 2.84 Å, with Al and Co outermost. It's the face that NiAl and RhAl have lowest in rev-vdW-DF2, and its surface energy is 5% above that of CoAl's own lowest, (210), at the middle of the film's range of chemical potentials. In r²SCAN+rVV10 a thinner clean slab has a lower magnetic state, which isn't used.", "method": "Plane-wave PAW DFT in VASP 6.6.1, with its usual datasets at 450 eV. rev-vdW-DF2 made the structures, from the proposals of the learned potential PET-MAD. RPBE, BEEF-vdW and r²SCAN+rVV10 are single points on those, with all lengths scaled to each one's own lattice. The face is an ideal one, in a small cell with no other defect, and energies are electronic unless they say otherwise. The slab is Al36Co36, 10.1 Å thick with its lowest 24 atoms held, in a cell of 0.68 nm² by 23.5 Å. Its k-mesh is 3×3 for structures and 4×4 shifted for energies, which are extrapolated from a Gaussian smearing of 0.2 eV, and have a dipole correction. The slab's runs have no spin, and each state was tested for a magnet from one start in rev-vdW-DF2. Against rev-vdW-DF2's, lengths are +1.3% in RPBE, +0.7% in BEEF-vdW, -0.7% in r²SCAN+rVV10. The guest is counted from BH3 less 3/2 H2, in the gas, and the atom that it replaces from ferromagnetic solid Co, which needn't be in equilibrium with this compound.", "search": "One Co atom was replaced in each of 3 of its planes. At each site, PET-MAD relaxed 32 starts up to 1.5 Å off the site, and DFT the lowest one or two that stayed within 2.4 Å of it and left the other atoms on theirs. Any structure in which whole planes of the film had slid was set aside, even if lower, since these values are for the unfaulted film. The guest may be lower between the atoms, on top of the face, or where a neighbour has filled the site, none of which is sought here, and nor is any barrier.", "known_errors": ["Our check against measurements, mostly quoted ones, had only lone atoms in pure metals, with no halogen and only two on a lattice site. It added the interstitials' zero-point energies. For the deepest H's energy against the enthalpy of solution in the bulk, in 14 cases (H), rev-vdW-DF2 was off by a mean 0.11 eV (24% of their mean size), and by 21% in the changes between them, which met our mark. The first figure is 42% in RPBE, 52% in BEEF-vdW and 23% in r²SCAN+rVV10. For the face's state against the deepest, beside the enthalpy of segregation, in 15 cases (C, S, Si and H), rev-vdW-DF2 was off by a mean 0.29 eV (23% of their mean size), and by 56% in the changes between them, which missed our mark. The first figure is 25% in RPBE, 25% in BEEF-vdW and 30% in r²SCAN+rVV10. Those on a lattice site were off by 0.70 eV (50%) and 0.75 eV (79%), against measurements that we had marked beforehand as weak.", "In random samples, the differences between a case's states and tops moved by a mean 0.01 eV (1% of their mean size) and at most 0.10 eV, in 174 cases, with two more k-points each way in rev-vdW-DF2. Lone atoms' formation energies then moved by a mean 0.01 eV (1% of their mean size) and at most 0.14 eV, in 171 cases. The Bader charges' grid wasn't tested.", "Our DFT code, a second code with its own datasets, differed on the energies between states and tops by a mean 0.02 eV (1% of their mean size) and at most 0.14 eV, in 122 cases, and in r²SCAN+rVV10 by a mean 0.02 eV (1% of their mean size) and at most 0.15 eV, in 122 cases. It didn't repeat the formation energies.", "On lattice sites, a larger slab moved those differences in rev-vdW-DF2 by a mean 0.11 eV (13% of their mean size) and at most 0.53 eV, in 18 cases, and the formation energies by a mean 0.09 eV (5% of their mean size) and at most 0.59 eV, in 20 cases.", "Between the atoms, a larger slab moved those differences in rev-vdW-DF2 by a mean 0.08 eV (4% of their mean size) and at most 0.37 eV, in 9 cases, and the formation energies by a mean 0.05 eV (4% of their mean size) and at most 0.20 eV, in 9 cases.", "With three times the starts, on the same potential, 1 of 119 states and 1 of 15 tops were new or over 0.05 eV lower."], "sites": [{"site_under_the_outermost_atoms_Å": 0.2, "the_guest_lies": "in the site", "formation_energy_eV": {"rev-vdW-DF2": 0.44, "RPBE": 0.77, "BEEF-vdW": 0.74, "r²SCAN+rVV10": 0.36, "range": "0.41 eV, 71% of their mean size", "signs": "agree"}, "energy_over_that_at_4.1_Å_eV": {"rev-vdW-DF2": -1.39, "RPBE": -1.29, "BEEF-vdW": -1.34, "r²SCAN+rVV10": -1.65, "range": "0.36 eV, 25% of their mean size", "signs": "agree"}, "in_rev-vdW-DF2": {"move_off_the_site_Å": 0.53, "height_over_the_clean_face's_outermost_atoms_Å": -0.37, "nearest_neighbours_Å": {"Co": [2.06], "Al": [2.16, 2.3, 2.34]}, "bader_charge_e": -1.37, "largest_move_of_a_film_atom_Å": 0.28, "it_and_its_neighbours_Å": "B 0.00 0.00 -0.37; Co 0.66 -1.95 -0.25; Al 0.28 -0.92 -2.30; Al 2.26 -0.15 0.05; Al -1.70 -1.55 0.03"}}, {"site_under_the_outermost_atoms_Å": 2.1, "the_guest_lies": "beside or over the vacancy, rather than in it", "formation_energy_eV": {"rev-vdW-DF2": 0.63, "RPBE": 0.96, "BEEF-vdW": 1.04, "r²SCAN+rVV10": 0.83, "range": "0.41 eV, 47% of their mean size", "signs": "agree"}, "energy_over_that_at_4.1_Å_eV": {"rev-vdW-DF2": -1.2, "RPBE": -1.09, "BEEF-vdW": -1.04, "r²SCAN+rVV10": -1.18, "range": "0.16 eV, 14% of their mean size", "signs": "agree"}, "in_rev-vdW-DF2": {"move_off_the_site_Å": 1.34, "height_over_the_clean_face's_outermost_atoms_Å": -1.11, "nearest_neighbours_Å": {"Co": [2.06, 2.07, 2.1], "Al": [2.18, 2.34, 2.35]}, "bader_charge_e": -0.81, "largest_move_of_a_film_atom_Å": 0.94, "it_and_its_neighbours_Å": "B 0.00 0.00 -1.11; Co -1.85 0.03 -0.19; Co 1.42 1.19 -0.19; Co 0.62 -1.77 -2.06; Al 0.30 -0.85 0.87; Al 2.09 0.14 -2.17; Al -1.71 -1.21 -2.16"}}, {"site_under_the_outermost_atoms_Å": 4.1, "the_guest_lies": "in the site", "formation_energy_eV": {"rev-vdW-DF2": 1.83, "RPBE": 2.05, "BEEF-vdW": 2.08, "r²SCAN+rVV10": 2.01, "range": "0.25 eV, 13% of their mean size", "signs": "agree"}, "in_rev-vdW-DF2": {"move_off_the_site_Å": 0.58, "height_over_the_clean_face's_outermost_atoms_Å": -3.69, "nearest_neighbours_Å": {"Al": [2.16, 2.33, 2.34, 2.35, 2.61], "Co": [2.42, 2.46, 2.47]}, "bader_charge_e": -1.48, "largest_move_of_a_film_atom_Å": 0.26, "it_and_its_neighbours_Å": "B 0.00 0.00 -3.69; Al 0.41 -1.14 -1.90; Al -1.54 -1.69 -4.14; Al 2.27 -0.33 -4.14; Al -0.58 1.66 -2.12; Co 0.80 -2.25 -4.08; Co -1.90 -0.37 -2.18; Co 1.73 0.91 -2.17; Al 0.34 -0.95 -6.09"}}], "doubts": ["Some of these results are doubtful; see the notes after them."], "notes_on_the_results": {"doubts": ["The state at 4.1 Å may be a magnet, as its test with spin gave no usable energy."]}, "run_times": ["rev-vdW-DF2 single points on a crystal at several volumes in VASP, 2 runs (2 atoms): 338 to 432 s each on 16 vCPUs (AMD EPYC).", "RPBE single points on a crystal at several volumes in VASP, 2 runs (2 atoms): 24 to 76 s each on 16 vCPUs (AMD EPYC).", "BEEF-vdW single points on a crystal at several volumes in VASP, 2 runs (2 atoms): 388 to 399 s each on 16 vCPUs (AMD EPYC).", "r²SCAN+rVV10 single points on a crystal at several volumes in VASP, 2 runs (2 atoms): 83 to 214 s each on 16 vCPUs (AMD EPYC).", "a search with the learned potential PET-MAD, 4 runs (72 atoms): 46 to 84 s each on 16 vCPUs (AMD EPYC, Intel Xeon).", "rev-vdW-DF2 relaxation of a slab in VASP, with the learned potential PET-MAD choosing the steps, 6 runs (72 atoms): 583 to 1,225 s each on 16 vCPUs (AMD EPYC, Intel Xeon).", "rev-vdW-DF2 single point on a slab in VASP, with Bader's charges by critic2, 5 runs (72 atoms): 535 to 871 s each on 16 vCPUs (AMD EPYC, Intel Xeon).", "RPBE, BEEF-vdW and r²SCAN+rVV10 single points on a slab in VASP, 4 runs (72 atoms): 2,023 to 4,033 s each on 16 vCPUs (AMD EPYC).", "rev-vdW-DF2 test for spin in VASP, 4 runs (72 atoms): 1,805 to 7,692 s each on 16 vCPUs (AMD EPYC, Intel Xeon).", "rev-vdW-DF2 relaxation of a molecule, and its single points in four functionals, in VASP, 2 runs (2 to 4 atoms): 132 to 462 s each on 16 vCPUs (AMD EPYC)."]}